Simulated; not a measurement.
{"formula": "Pd4Sn3Si", "space_group": "Pm", "property": "orbital make-up of the electronic states", "method": {"name": "r²SCAN, with Löwdin's projections of the states", "program": "our DFT code", "known_error": "In our tests on 61 crystals, our DFT code and VASP agreed within 0.05 eV on a centre and 1 point on a share nine times in ten, but another choice of orbitals often changes a share by 10 to 60% of itself, and typically moves a centre by 0.1 eV, or by 0.3 for an early metal's d and 0.7 for a metal's p."}, "notes": ["Our DFT code projects the states on free atoms' orbitals, made orthogonal by Löwdin's method, and our own script averages over energy, so counts and shares are approximate.", "A shell's centre is the mean energy of the middle 80% of its filled states, over all its element's atoms, and its marks are the means around their 10% and 90% points. Its count includes its share of the bonds, so a formally empty shell has one too.", "Energies are from the Fermi level, and states are counted down to −12 eV, or −17 for Sn 5s, Sn 5p and Si 3p. A shell may have gaps between its marks, so its centre is a mean and needn't be a level. Weight in a distant band can pull a mark far out, and the centre too.", "Densities of states are of both spins, and are converged to about 5%, except beside narrow peaks and in dips. Those at the Fermi level are averaged over about 0.1 eV, so beside a steep edge they take in its tail.", "The rest of the states lies in shells that aren't named, such as most elements' outer s, or in no orbital, as between the atoms. Most metals' empty p shells aren't projected on, so their neighbours' counts and shares take in part of that weight.", "These states are calculated without spin–orbit coupling, which would split Sn 5p."], "structure": {"cell": {"a": 6.157, "b": 3.695, "c": 6.461, "beta": 90.17}, "sites": [["Pd", "1a", 0, 0, 0], ["Pd", "1a", 0.4485, 0, 0.1043], ["Pd", "1b", -0.0026, 0.5, 0.5846], ["Pd", "1b", 0.4684, 0.5, 0.4554], ["Sn", "1a", 0.297, 0, 0.7031], ["Sn", "1a", 0.7865, 0, 0.3648], ["Sn", "1b", 0.6843, 0.5, 0.8756], ["Si", "1b", 0.1747, 0.5, 0.2062]], "relaxed_in": "r²SCAN", "starting_structure": "a calculated one from the Open Quantum Materials Database"}, "values": {"filled_shells": {"Pd 4d": {"electrons_per_atom": 9.3, "centre_eV": -3.88, "lower_mark_eV": -5.6, "upper_mark_eV": -2.4}, "Sn 5s": {"electrons_per_atom": 1.5, "centre_eV": -7.67, "lower_mark_eV": -10.1, "upper_mark_eV": -2.1}, "Sn 5p": {"electrons_per_atom": 2.5, "centre_eV": -3.63, "lower_mark_eV": -7.3, "upper_mark_eV": -0.9}, "Si 3p": {"electrons_per_atom": 2.6, "centre_eV": -3.95, "lower_mark_eV": -6.7, "upper_mark_eV": -1.0}}, "states_at_the_fermi_level_per_eV_per_atom": 0.26, "mean_states_per_eV_per_atom_in_ranges_from_the_fermi_level": {"−1.5 to 0 eV": 0.33, "−0.3 to 0 eV": 0.25, "0 to 0.3 eV": 0.29, "0 to 1.5 eV": 0.35}, "shares_at_the_fermi_level_percent": {"Sn 5p": 38, "Pd 4d": 28, "Si 3p": 13, "Sn 5s": 11, "the rest": 10}, "states_at_the_fermi_level_per_eV_per_atom_of_its_element": {"Pd 4d": 0.14, "Sn 5s": 0.073, "Sn 5p": 0.27, "Si 3p": 0.27}}, "ground_state": {"method": "r²SCAN", "program": "our DFT code", "energy_above_hull_meV_per_atom": 35, "magnetic_order": "none"}, "notes_on_the_results": {"notes": ["Within 1.5 eV of the Fermi level the density of states, per eV and atom and averaged over about 0.1 eV, is highest (0.52) at the lower end of that range. Within 1.5 eV of the Fermi level it is lowest (0.24) at −0.35 eV."]}, "run_times": {"this_property": ["Our DFT code, r²SCAN single point with density of states (8 atoms, 360 k-points, 1,980-point k-mesh for the density of states): 55 s on 16 vCPUs (AMD EPYC)."]}}